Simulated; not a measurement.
{"formula": "BaSrPt8B2", "space_group": "P6/mmm", "property": "plasma frequency and Fermi velocity", "method": {"name": "r²SCAN", "program": "The DFT code and BoltzTraP2 26.3.1", "known_error": "In our tests on 28 metals, its plasma frequencies missed the measured ones by 13% in the median and were mostly too high, most of all in the magnets Fe and FeSn, at 1.7 and 2.6 times the measured."}, "notes": ["BoltzTraP2 interpolated the bands from 231 irreducible k-points. The sums over the Fermi surface are at 300 K, without spin–orbit coupling. The plasma frequency is Drude's, unscreened. All electrons are taken to have one mean free path λ, which isn't calculated. Correlations that make electrons heavier are left out."], "structure": {"cell": {"a": 5.608, "c": 7.527}, "sites": [["Ba", "1a", 0, 0, 0], ["Sr", "1b", 0, 0, 0.5], ["Pt", "2d", "1/3", "2/3", 0.5], ["Pt", "6i", 0.5, 0, 0.1994], ["B", "2c", "1/3", "2/3", 0]], "relaxed_in": "r²SCAN", "starting_structure": "a calculated one from the Open Quantum Materials Database"}, "values": {"plasma_frequency_eV": 3.78, "rms_fermi_velocity_1e5_m_per_s": 4.69, "resistivity_times_mean_free_path_1e-16_ohm_m2": 17.6, "lowest_plasma_frequency_eV": 3.15, "highest_plasma_frequency_eV": 4.82, "resistivity_times_mean_free_path_along_best_axis_1e-16_ohm_m2": 11.6, "resistivity_times_mean_free_path_along_worst_axis_1e-16_ohm_m2": 23.8}, "ground_state": {"method": "r²SCAN", "program": "dft", "energy_above_hull_meV_per_atom": 59, "magnetic_order": "none"}, "notes_on_the_results": {"notes": ["The plasma frequency is 3.15 eV in the ab plane and 4.82 along c, with a root mean square of 3.78. On their own k-mesh, these sums have 0.43 states per eV and atom at the Fermi level.", "The resistivity times λ is 23.8 × 10⁻¹⁶ Ω m² in the ab plane and 11.6 along c, with a harmonic mean of 17.6.", "The remaining notes are on the crystal's structure and ground state.", "The crystal lies 59 meV per atom above another structure of this formula, one from OQMD in space group P6/mmm too but with its atoms arranged differently."]}, "run_times": {"this_property": ["r²SCAN single point with band energies (12 atoms, 294 k-points, bands at 48 k-points): 30 s on 4 vCPUs (Intel Xeon).", "r²SCAN single point with band energies, 4 runs (12 atoms, 294 k-points): from 7 s (bands at 231 k-points) to 34 s (bands at 320 k-points) on 16 vCPUs, summing to 84 s.", "BoltzTraP2, band interpolation and Boltzmann transport, 3 runs (12 atoms, 7 bands): from 6 s (231 irreducible k-points) to 7 s (95 irreducible k-points) on 4 vCPUs (AMD EPYC), summing to 20 s.", "Together these used 26 vCPU-minutes."]}}